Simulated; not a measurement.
{"formula": "BaCoAuP", "space_group": "P4/nmm", "property": "magnetic ground state among collinear orders", "method": {"name": "r²SCAN", "program": "dft", "known_error": "On metals of V to Ni other than oxides and halides in our tests, it told rightly whether a magnet has a net moment or is an antiferromagnet in 82 of 96, made strong magnets' net moments 14% too large on average, and gave moments to 13 of 22 that have no magnetic order. Its competing phases and elements may have used any of our builds. Put on one zero, their energies agreed within 0.13 meV per atom in nine of ten, but about one magnetic run in fifty ended in another state."}, "notes": ["The moments are spins alone, and a site's is that within a sphere whose radius is about 0.4 of its atom's shortest bond.", "The values with spin–orbit coupling rest on a further run, with no atom moved and the spins started along c. All the others leave it out.", "The polarisation is averaged over about 0.1 eV.", "Moments that are too large can reverse the polarisation's sign, as they do in iron.", "r²SCAN puts the magnetic metals Cr, Fe and Co too low in energy beside many of their compounds, so one that has been made can seem unstable, most of all where that element is among its competing phases.", "In our tests r²SCAN made most magnetic metals' net moments too large, a few by over half. A weak moment can be several times too large, and even a large one may not be real."], "caution": "Some of these results are doubtful; see the notes after them.", "structure": {"origin_choice": 2, "cell": {"a": 3.88, "c": 11.386}, "sites": [["Ba", "2c", 0.25, 0.25, 0.2531], ["Co", "2a", 0.75, 0.25, 0], ["Au", "2b", 0.75, 0.25, 0.5], ["P", "2c", 0.25, 0.25, 0.9052]], "relaxed_in": "r²SCAN", "starting_structure": "a calculated one from the Alexandria database"}, "values": {"magnetic_order": "ferromagnetic", "kind_of_order_is_decided_in_this_method": false, "net_moment_μB_per_formula_unit": 0.72, "magnetisation_T": 0.098, "site_moments_μB": {"Co": 0.68}, "spin_polarisation_at_fermi_level_percent": 16, "with_spin_orbit": {"sizes_of_spin_moments_μB": {"Co": 0.68}, "net_spin_moment_μB_per_formula_unit": 0.72}, "without_it_on_the_same_k_points": {"sizes_of_spin_moments_μB": {"Co": 0.69}, "net_spin_moment_μB_per_formula_unit": 0.72}, "list_of_orders": [{"order": "spins opposed in none of the Co–Co pairs at 2.74 Å and all at 11.39 Å", "energy_meV_per_magnetic_atom": -1.1}, {"order": "spins opposed in none of the Co–Co pairs at 2.74 Å and half at 11.39 Å", "energy_meV_per_magnetic_atom": -0.6}, {"order": "parallel spins", "energy_meV_per_magnetic_atom": 0}, {"order": "spins opposed in 1/4 of the Co–Co pairs at 2.74 Å and all at 11.39 Å", "energy_meV_per_magnetic_atom": 43}, {"order": "spins opposed in all of the Co–Co pairs at 2.74 Å and none at 11.39 Å (0.3 μB on Co)", "energy_meV_per_magnetic_atom": 100}]}, "ground_state": {"method": "r²SCAN", "program": "dft", "energy_above_hull_meV_per_atom": 85}, "notes_on_the_results": {"notes": ["By their coarse meshes of k-points, the list's energies can be several meV off.", "The magnetic order is undecided, since the lowest states are too close to rank with confidence. One of them has opposed spins and no net moment, and the values are for another.", "This is the lowest state found from 13 collinear starts. The list's distances and energies, per Co, are from rougher runs with fewer k-points, on the structure relaxed from parallel spins. With the full k-points, and relaxed only where that promised a gain, the best other state lies 0.6 meV per Co higher. The list leaves out further states, from +43 up."]}}